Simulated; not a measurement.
{"formula": "Cs5PtAu2", "space_group": "Pbam", "property": "relaxed structure and formation energy", "method": {"name": "r²SCAN", "program": "our DFT code", "known_error": "On alloys and other crystals with few anions or none in our tests, it missed measured formation enthalpies by 0.05 eV per atom and volumes by 1.5% on average. Its competing phases and elements may have used any of our builds. Put on one zero, their energies agreed within 0.13 meV per atom in nine of ten, but about one magnetic run in fifty ended in another state."}, "notes": ["The values with spin–orbit coupling rest on a further run, with no atom moved. All the others leave it out. In our tests on six compounds, our DFT code and VASP differed by 0.01 eV per atom on average in the coupling's effect on the formation energy.", "The hull is built from a list of measured and predicted phases of these elements, in the same method. Most of those were relaxed by a learned potential and then loosely by DFT, which in a few left the potential's cell as it was.", "In our tests the cohesive energies of 22 transition metals missed by 0.4 eV per atom on average, and a compound carries its elements' errors in proportion.", "The states at the Fermi level are averaged over about 0.1 eV.", "A label such as Cs1 counts that element's sites, in the structure's order.", "The formation energy is relative to bcc Cs, fcc Pt and fcc Au.", "Our list of phases has no other structure of this formula, so none was compared."], "structure": {"cell": {"a": 9.142, "b": 14.753, "c": 5.383}, "sites": [["Cs", "2a", 0, 0, 0], ["Cs", "4g", 0.1573, 0.2977, 0], ["Cs", "4h", 0.1742, 0.583, 0.5], ["Pt", "2c", 0, 0.5, 0], ["Au", "4h", 0.0579, 0.8327, 0.5]], "relaxed_in": "r²SCAN", "before_relaxation": {"source": "a calculated one from the Alexandria database", "space_group": "Pbam", "cell": {"a": 9.533, "b": 15.09, "c": 5.363}, "sites": [["Cs", "2a", 0, 0, 0], ["Cs", "4g", 0.1571, 0.3014, 0], ["Cs", "4h", 0.1715, 0.584, 0.5], ["Pt", "2c", 0, 0.5, 0], ["Au", "4h", 0.0531, 0.8318, 0.5]]}}, "values": {"formation_energy_eV_per_atom": -0.206, "energy_above_hull_meV_per_atom": 39, "cohesive_energy_eV_per_atom": 2.2, "band_gap_eV": 0.0, "states_at_fermi_level_per_eV_per_atom": 0.6, "unenhanced_sommerfeld_coefficient_mJ_per_K2_per_mol_of_atoms": 1.41, "density_g_per_cm3": 5.73, "volume_Å3_per_atom": 45.38, "magnetic_order": "none", "formation_energy_with_spin_orbit_eV_per_atom": -0.157, "band_gap_with_spin_orbit_eV": 0.0, "states_at_fermi_level_with_spin_orbit_per_eV_per_atom": 0.62, "dimensions_of_bonding": 3, "is_polar": false, "nearest_neighbours_Å": {"Cs–Pt": 3.31, "Cs–Au": 3.69}, "neighbours": {"Cs1": "4 Au at 3.69 Å, 8 Cs (4 at 4.20, 2 at 4.33 and 2 at 4.62 Å) and 2 Pt at 4.57 Å", "Cs2": "1 Pt at 3.31 Å, 4 Au (2 at 3.78 and 2 at 3.85 Å) and 6 Cs at 4.33 to 4.62 Å", "Cs3": "2 Pt at 3.36 Å (107° apart), 3 Au (1 at 3.72, 1 at 3.83 and 1 at 4.43 Å) and 7 Cs at 4.02 to 4.43 Å", "Pt": "6 Cs (2 at 3.31 and 4 at 3.36 Å) [octahedron, angles 73 to 107°]", "Au": "9 Cs (8 at 3.69 to 3.85 and 1 at 4.43 Å)"}, "lowest_mixture_of_other_formulas": [{"formula": "Cs5Au4", "space_group": "Pnma", "share_of_atoms": 0.562, "formation_energy_eV_per_atom": -0.335, "structure_is_by_analogy": true}, {"formula": "Cs", "share_of_atoms": 0.229}, {"formula": "Cs2Pt3", "space_group": "C2/m", "share_of_atoms": 0.208, "formation_energy_eV_per_atom": -0.267, "structure_is_from": "Alexandria"}], "energy_above_that_mixture_meV_per_atom": 39}, "notes_on_the_results": {"notes": ["DFT reaches this structure both by itself and after a learned potential has taken the relaxation's first steps. No distortion of lower symmetry was looked for, except any that an order of spins or orbitals brings, so the crystal may be unstable against one.", "The relaxed crystal is itself among the listed phases, one from Alexandria.", "No lower state came from starting with parallel spins."]}, "run_times": {"relaxation_and_ground_state": ["The learned potential PET-MAD, first guess at the structure, which DFT may not use (16 atoms): 13 s on 4 vCPUs (AMD EPYC).", "Our DFT code, r²SCAN single point, 3 runs (16 atoms): from 26 s (12 k-points, spin-polarised) to 44 s (48 k-points, light settings) on 4 vCPUs (Intel Xeon), summing to 1.7 min.", "Our DFT code, r²SCAN single point, 2 runs (16 atoms, 48 k-points, spin-polarised, light settings): 15 to 32 s each on 16 vCPUs (Intel Xeon).", "Our DFT code, r²SCAN relaxation, 3 runs (16 atoms): from 7 s (24 k-points, 4 steps) to 32 s (60 k-points, 6 steps) on 16 vCPUs, summing to 69 s.", "Our DFT code, r²SCAN single point with band energies (16 atoms, 60 k-points, bands at 90 k-points): 16 s on 16 vCPUs (AMD EPYC).", "Our DFT code, r²SCAN single point with density of states (16 atoms, 30 k-points, 240-point k-mesh for the density of states): 11 s on 16 vCPUs (AMD EPYC).", "Our DFT code, r²SCAN+SOC single point with density of states (16 atoms, 30 k-points, 240-point k-mesh for the density of states): 33 s on 16 vCPUs (AMD EPYC).", "Together these used 55 vCPU-minutes."]}}